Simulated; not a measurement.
{"formula": "Rb3NaAg2As2", "space_group": "Pm", "property": "orbital make-up of the electronic states", "method": {"name": "r²SCAN+rVV10, with Löwdin's projections of the states", "program": "our DFT code", "known_error": "In our tests on 61 crystals, our DFT code and VASP agreed within 0.05 eV on a centre and 1 point on a share nine times in ten, but another choice of orbitals often changes a share by 10 to 60% of itself, and typically moves a centre by 0.1 eV, or by 0.3 for an early metal's d and 0.7 for a metal's p."}, "notes": ["Our DFT code projects the states on free atoms' orbitals, made orthogonal by Löwdin's method, and our own script averages over energy, so counts and shares are approximate.", "A shell's centre is the mean energy of the middle 80% of its filled states, over all its element's atoms, and its marks are the means around their 10% and 90% points. Its count includes its share of the bonds, so a formally empty shell has one too.", "Energies are from the valence-band top, and states are counted down to −12 eV, or −17 for Rb 4p, As 4s and As 4p. A shell may have gaps between its marks, so its centre is a mean and needn't be a level. Weight in a distant band can pull a mark far out, and the centre too.", "The shares of the highest filled and the lowest empty state are means over any states that are degenerate with them. Those within 0.3 eV can differ, since a flatter band nearby can outweigh that state.", "These states are calculated without spin–orbit coupling, which would split Rb 4p.", "The remaining notes are on the crystal's structure and ground state.", "The gap in r²SCAN+rVV10 is typically 20 to 30% too narrow, by our tests."], "caution": "Some of these results are doubtful; see the notes after them.", "structure": {"cell": {"a": 6.417, "b": 5.921, "c": 6.529, "beta": 102.29}, "sites": [["Rb", "1a", 0, 0, 0], ["Rb", "1a", 0.3534, 0, 0.6665], ["Rb", "1b", 0.0827, 0.5, 0.3735], ["Na", "1b", 0.6931, 0.5, 0.6735], ["Ag", "2c", 0.5525, 0.2476, 0.201], ["As", "1a", 0.799, 0, 0.4656], ["As", "1b", 0.3319, 0.5, 0.9261]], "relaxed_in": "r²SCAN+rVV10", "starting_structure": "a calculated one from the Open Quantum Materials Database"}, "values": {"filled_shells": {"Rb 4p": {"electrons_per_atom": 6.0, "centre_eV": -11.82, "lower_mark_eV": -12.2, "upper_mark_eV": -11.4}, "Ag 4d": {"electrons_per_atom": 9.8, "centre_eV": -4.0, "lower_mark_eV": -4.6, "upper_mark_eV": -3.2}, "As 4s": {"electrons_per_atom": 1.8, "centre_eV": -9.51, "lower_mark_eV": -10.2, "upper_mark_eV": -6.7}, "As 4p": {"electrons_per_atom": 4.5, "centre_eV": -1.02, "lower_mark_eV": -3.5, "upper_mark_eV": -0.2}}, "shares_within_0.3_eV_of_the_valence_band_top_percent": {"As 4p": 79, "Ag 4d": 8, "the rest": 12}, "shares_within_0.3_eV_of_the_conduction_band_bottom_percent": {"As 4p": 12, "As 4s": 8, "Ag 4d": 3, "the rest": 77}, "shares_of_the_highest_filled_state_percent": {"As 4p": 84, "Ag 4d": 7, "the rest": 8}, "shares_of_the_lowest_empty_state_percent": {"As 4s": 12, "As 4p": 8, "Ag 4d": 5, "the rest": 76}}, "ground_state": {"method": "r²SCAN+rVV10", "program": "our DFT code", "energy_above_hull_meV_per_atom": 32, "magnetic_order": "none"}, "notes_on_the_results": {"notes": ["The highest energy at which Rb 4p holds most of the states is −11.38 eV, and the next band begins 1.30 eV above that.", "The rest of the states lies in shells that aren't named, such as most elements' outer s, or in no orbital, as between the atoms. At the conduction-band bottom it is so large that the named shells are a poor description. Most metals' empty p shells aren't projected on, so their neighbours' counts and shares take in part of that weight."]}, "run_times": {"this_property": ["Our DFT code, r²SCAN+rVV10 single point with density of states (8 atoms, 80 k-points, 810-point k-mesh for the density of states): 62 s on 16 vCPUs (Intel Xeon)."]}}